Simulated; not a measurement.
{"formula": "FeAs4", "space_group": "C222_1", "property": "point defect", "of": {"defect": "O on As's site", "site": ["As", "8c", 0.2189, 0.4772, 0.7022]}, "method": {"name": "r²SCAN supercell at one k-point, searched from several starting structures in PBEsol, corrected for its size, and set against HSE06's band edges", "program": "VASP 6.6.1, with our DFT code for the band edges and the permittivity, and pydefect 0.10.1 for the correction"}, "notes": ["Charges from +1 to −1 were calculated, in a supercell of 60 atoms whose images lie 11.0 Å apart. There, at one mean-value k-point, away from Γ, VASP relaxed eleven defect structures with PBEsol, and then, with r²SCAN, the best at each charge that the defect held. A relaxation stops, often at its first step in the second functional, once it is predicted to gain under 4 meV more in the first or 8 meV in the second, and that gain is counted. One that runs out of steps may have up to 50 meV left. The size correction (after Kumagai and Oba) uses a static permittivity of 28 to 33 by axis. Of two sites it is on the one that is lowest at a charge of +1, by 0.92 eV in PBEsol. Its other charges were started only there, and on another site its levels may differ.", "This method can miss carriers that trap themselves on low-spin Co in its oxides, so it may miss one on Fe here, and a shallow level may in truth be deep.", "O₂ is taken as no richer than at 1000 K and 1 bar, and all else is at 0 K.", "Only the nearest neighbours are listed, so longer bonds may be left out. HSE06 may make the gap of a non-magnetic compound of Fe far too wide, as it does pyrite's by over 1 eV, so levels may lie nearer one edge or both than is given. The edges' error also passes into the formation energies of charged states, and of those with a shallow or localised carrier.", "The remaining notes are on the crystal's structure and ground state.", "r²SCAN puts the magnetic metals Cr, Fe and Co too low in energy beside many of their compounds, so one that has been made can seem unstable, most of all where that element is among its competing phases."], "caution": "Some of these results are doubtful; see the notes after them.", "values": {"host_band_gap_eV": 1.5, "stable_charges": null, "transition_levels": [{"charges": "0/-1", "above_valence_band_eV": null, "below_conduction_band_eV": null}], "formation_energy_with_fermi_level_at_valence_band_top_eV": {"0": null, "-1": 2.92}, "formation_energy_with_fermi_level_in_mid_gap_eV": null, "growth_for_these_energies": {"favours_the_defect": "most", "chemical_potentials_from_elements_at_0_K_eV": {"O": -2.56, "As": 0.0}, "in_equilibrium_with": ["the phases into which the crystal would decompose, in its place", "elemental As", "solid FeAs₂ from the Materials Project", "solid Fe₃O₄ from the Materials Project"]}}, "structure": {"cell": {"a": 5.389, "b": 10.97, "c": 5.931}, "sites": [["Fe", "4b", 0, 0.1787, 0.25], ["As", "8c", 0.1815, 0.1881, 0.6242], ["As", "8c", 0.2189, 0.4772, 0.7022]], "relaxed_in": "r²SCAN", "starting_structure": "a calculated one from the Alexandria database"}, "ground_state": {"method": "r²SCAN", "program": "our DFT code", "energy_above_hull_meV_per_atom": 30, "magnetic_order": "none"}, "notes_on_the_results": {"notes": ["Aligned by the mean electrostatic potential, HSE06's valence-band top lies 0.58 eV below r²SCAN's, and its conduction-band bottom 0.36 eV above r²SCAN's, whose gap is 0.55 eV with the supercell's settings. Unless it is said below, a deep level stays put while those edges move, so its depth changes by that edge's shift.", "At a charge of −1, it has 1 As at 1.77 Å and 1 Fe at 2.04 Å, where As had 1 Fe at 2.30 Å and 3 As at 2.43 to 2.59 Å (of which 2 As are now 2.67 to 3.28 Å away), and lies 0.7 Å off the site.", "These energies put the crystal 30 meV per atom above its competing phases of other formulas, so it is taken as level with them, which narrows the chemical potentials' range or fixes them.", "By a count of its electrons it could be a donor, but no run at a positive charge gave a state that is counted. r²SCAN's valence band lies above HSE06's, and may cover a donor level. So any level near that band may be wrong, and a positive charge may be stable. The hole at a charge of 0 may then be deep, so that charge's energy and levels aren't settled. That charge may be the lowest in mid-gap, so the energy there isn't settled.", "These numbers aren't settled, and are only for information. The charges that came out stable are 0 and −1. With the Fermi level at the valence-band top, the formation energy came out at 2.90 eV at a charge of 0. Counted from the valence-band top, the runs put the level (0/−1) at 0.02 eV. In mid-gap the formation energy came out at 2.17 eV.", "The remaining notes are on the crystal's structure and ground state.", "Another structure of this formula, one built by analogy with a form of FeP₄, in space group C2/c, lies 13 meV per atom below the crystal.", "At its size, the gap in r²SCAN is typically 20 to 40% too narrow, by our tests, and can be under half the real one."], "on_the_method": {"known_error": "Twenty donors' levels were 0.15 eV from measured ones on average, but the seven deeper than 0.1 eV were 0.4 off and the worst 1.4; formation energies were 0.5 eV off for Schottky and Frenkel pairs, nearly all in halides, and a like calculation of neutral oxygen vacancies was 0.8 eV off."}}, "run_times": {"this_property": ["Our DFT code, r²SCAN single point (10 atoms, 72 k-points): 19 s on 4 vCPUs (Intel Xeon).", "Our DFT code, HSE06 single point with band energies (10 atoms, 90 k-points, bands at 10 k-points): 3.8 min on 16 vCPUs (Intel Xeon).", "Our DFT code, r²SCAN single point with band energies (10 atoms, 135 k-points, bands at 4 k-points): 19 s on 4 vCPUs (Intel Xeon).", "Our DFT code, r²SCAN DFPT Γ-point phonons, permittivity and Born charges with their ground state (10 atoms, 240 k-points, further k-points of its own for the field's response): 72 s on 16 vCPUs (Intel Xeon).", "pydefect, finite-size charge corrections, 10 runs: 2 to 3 s each on 4 vCPUs (AMD EPYC), summing to 25 s.", "Its runs, timed or not, include those on the perfect crystal, and any on an element, but not those behind its hull of competing phases."]}}